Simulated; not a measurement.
{"step": "Al(C2H5)2(Cp)* → Al(C2H5)2* + (Cp)*", "abbreviations": {"Cp": "cyclopentadienyl, C5H5"}, "face": "RuAl(110)", "about": "Part of a network of reactions for the thermal atomic layer deposition of RuAl on itself. The slab was cut from the crystal at rev-vdW-DF2's lattice (a = 2.993 Å), and is 6.3 Å thick, with its lowest 50% of atoms held and Al and Ru outermost. In rev-vdW-DF2 its surface energy is 42% above that of the lowest face that was tried, (100), at chemical potentials midway between those of the film's equilibria with its two neighbouring solids. In rev-vdW-DF2's tests of this slab with Cl, CO and an adatom, a finer k-mesh than the energies' moved an energy of adsorption by up to 0.007 eV (0.4%), a wider cell (where the site was the same) by 0.01 eV (0.6%), and more held layers by 0.05 eV (2.7%), where the percentages are of those energies' mean size. The clean slab has no moment in rev-vdW-DF2, but r²SCAN+rVV10 has a magnetic state that is 1 meV an atom lower, which isn't used.", "method": "Plane-wave PAW DFT in our DFT code. rev-vdW-DF2 made the structures and vibrations, from starts that learned potentials proposed, and r²SCAN+rVV10, optB88-vdW and RPBE are single points on those structures. optB88-vdW is close kin to rev-vdW-DF2, so their agreement shows little, and RPBE has no dispersion, so it binds large fragments too weakly. A star marks what is adsorbed. Each fragment is alone in its cell on a clean face, where a film that grows is crowded and rough. Energies are electronic, with no zero-point energy unless they say so. The slab is Al56Ru56, with its lowest 56 atoms held, in a cell of 1.77 nm² by 25 Å, with a dipole correction. Its k-mesh is 2×2 shifted for structures and 3×3 shifted for energies, which are extrapolated from a Gaussian smearing of 0.2 eV. Each energy had a search for lower electronic states. rev-vdW-DF2's also tested for a magnet, and the other methods have spin only where it found one. Wavenumbers are with the slab held still, so by the reduced mass the stretch of a bond to one of its atoms is too low, by up to about half where that atom is much the lighter. Reactants and products are each at their lowest found, and apart, from runs that aren't among those timed here. Free molecules and solids were relaxed in rev-vdW-DF2 too, in cells and meshes of their own, and each method has one cutoff for them and the slab. Atoms count as bonded within 1.22 times the sum of their covalent radii plus 0.1 Å, and hollows of different stacking aren't told apart.", "search": "The learned potential PET-MAD began 32 scans, and refined the lowest, which it also tried at 24 other places. Another learned potential climbed from 32 copies of the lowest tops. DFT tried 3 of the lowest paths, and a lower one may exist. Moves between sites and conformers are taken to be faster than the step. One calculator jumped between all these structures, which is the likely cause of any warning on its trajectory's energy.", "known_errors": ["Against 15 barriers of small molecules on Ru, Rh, Ir and NiAl, derived from measurements (three are those of functionals that match molecular beams, one of them RPBE), the mean absolute error was 0.41 eV (46% of the mean size) in rev-vdW-DF2, 0.50 (55%) in r²SCAN+rVV10, 0.35 (39%) in optB88-vdW and 0.16 (18%) in RPBE. On average rev-vdW-DF2 put the 7 from the gas 0.56 eV (77%) too low, the 5 splittings on the surface 0.29 eV (31%) too low and the 3 recombinations 0.28 eV (22%) too high. In rev-vdW-DF2, 29 differences between them of over 0.2 eV (0.87 on average) were 58% off, and 86% had the right sign. So rev-vdW-DF2 missed our pass mark (0.2 eV and 25%, with differences under 50% off and 85% right in sign). RPBE met it. Trends between faces are barely tested. No measured case had a halogen, a precursor or a large ligand, or was on Mo or a silicide.", "In all 26 whole reactions that were checked against tabulated enthalpies (of metal halides, carbonyls and RuO₄), all four methods put the way from the gaseous precursor to the film too far uphill, by a mean 1.6 to 1.9 eV a molecule (47% to 57% of the mean size). Their spread doesn't show this error, and how it's shared among the steps is unknown.", "A random 162 steps were searched again on PET-MAD alone, about three times as hard and from another seed. In rev-vdW-DF2 its top was over 0.1 eV lower (about 14% of a typical barrier) in 24, and that much higher in 11. Only 10 of the lower ones were converged saddles that lead to the products, and those were at most 0.5 eV lower.", "As a test of the program alone, VASP made r²SCAN+rVV10 single points on the same structures for 1099 steps of smaller fragments without spin. Its barriers differed from our DFT code's by a mean 0.004 eV (0.6% of their mean size), and by at most 0.03."], "outcome": "The top is a saddle that was converged on DFT's forces, with a negative curvature along its mode. DFT relaxations from its two sides gave the structures before and after it. Those could stop at 0.05 eV/Å, so either may be a shelf and no true minimum.", "top_above_the_reactants_eV": {"rev-vdW-DF2": 0.22, "r²SCAN+rVV10": 0.29, "optB88-vdW": 0.23, "RPBE": 0.09, "range": "0.20 eV, 96% of their mean size (0.07 eV without RPBE)"}, "top_above_the_free_molecule_eV": {"rev-vdW-DF2": -3.01, "r²SCAN+rVV10": -3.31, "optB88-vdW": -2.78, "RPBE": -0.78, "range": "2.53 eV, 102% of their mean size (0.53 eV without RPBE)", "signs": "agree"}, "reaction_energy_eV": {"rev-vdW-DF2": -0.25, "r²SCAN+rVV10": -0.32, "optB88-vdW": -0.22, "RPBE": -0.64, "range": "0.42 eV, 117% of their mean size (0.10 eV without RPBE)", "signs": "agree"}, "rates": {"about": "By transition-state theory, at kT/h over the highest in free energy of the top and the two sides, with no tunnelling, diffusion or count of equivalent paths. Where two fragments meet, a constant is per site, and is to be multiplied by both coverages. The adsorbate's atoms vibrate harmonically on a rigid slab, with imaginary modes and those under 50 cm⁻¹ raised to that, which understates the entropy of what is loosely bound.", "°C": [200, 300, 400], "forward": {"rev-vdW-DF2_zero_point_change_to_the_top_eV": -0.01, "rev-vdW-DF2_prefactor_over_the_top_at_300_°C_per_s": "6.1e+13", "log10_rate_constant_per_s": {"rev-vdW-DF2": [11.4, 11.9, 12.2], "r²SCAN+rVV10": [10.7, 11.3, 11.7], "optB88-vdW": [11.3, 11.8, 12.1], "RPBE": [12.8, 13.1, 13.1], "range": [2.1, 1.8, 1.4], "range_without_RPBE": [0.7, 0.6, 0.5]}}, "backward": {"rev-vdW-DF2_zero_point_change_to_the_top_eV": -0.04, "rev-vdW-DF2_prefactor_over_the_top_at_300_°C_per_s": "2.0e+12", "log10_rate_constant_per_s": {"rev-vdW-DF2": [7.8, 8.6, 9.1], "r²SCAN+rVV10": [6.3, 7.3, 8.1], "optB88-vdW": [7.9, 8.7, 9.2], "RPBE": [5.0, 6.3, 7.1], "range": [2.9, 2.4, 2.1], "range_without_RPBE": [1.6, 1.4, 1.1]}}, "from_the_gas": {"about": "Of an ideal gas that is trapped at every collision, and then either leaves or takes this step, on 15 sites a nm².", "collisions_per_site_and_s_at_10_Pa": [6600.0, 6000.0, 5500.0], "log10_chance_per_collision": {"rev-vdW-DF2": [0.0, 0.0, 0.0], "r²SCAN+rVV10": [0.0, 0.0, 0.0], "optB88-vdW": [0.0, 0.0, 0.0], "RPBE": [0.0, -0.3, -1.2], "range": [0.0, 0.3, 1.2], "range_without_RPBE": [0.0, 0.0, 0.0]}}}, "in_rev-vdW-DF2": {"apart": {"Al(C2H5)2(Cp)*": "Al to 1 Al and 2 Ru; C to 1 Ru (×5)", "Al(C2H5)2*": "Al to 2 Al and 2 Ru; C to 1 Ru", "(Cp)*": "C to 1 Al and 1 Ru (×2); C to 1 Ru (×3)"}, "along_the_path": {"before": {"eV_against_the_top_on_the_structures_mesh": -0.19, "parting_Al1–C22_Å": 2.15, "bonded": "Al to 2 Al and 2 Ru; C to 1 Ru (×5); H to 1 Ru; C to 1 Al"}, "top": {"eV_against_the_top_on_the_structures_mesh": 0.0, "parting_Al1–C22_Å": 2.81, "bonded": "Al to 2 Al and 2 Ru; C to 1 Ru (×5); H to 1 Ru; C to 1 Al"}, "after": {"eV_against_the_top_on_the_structures_mesh": -0.44, "parting_Al1–C22_Å": 3.48, "bonded": "Al to 2 Al and 2 Ru; C to 1 Ru (×5); H to 1 Ru; C to 1 Al and 1 Ru"}}, "at_the_top": {"bonds_to_the_slab_Å": {"Al1–Ru(s)": [2.42, 2.48], "Al1–Al(s)": [2.76, 2.88], "C9–Ru(s)": [2.24], "H14–Ru(s)": [1.94], "C16–Ru(s)": [2.27], "C18–Ru(s)": [2.28], "C20–Ru(s)": [2.26], "C22–Al(s)": [2.34], "C24–Ru(s)": [2.26]}, "own_bonds_Å": {"Al1–C2": 1.98, "C2–C5": 1.54, "Al1–C9": 2.53, "C9–C12": 1.53, "C12–H14": 1.15, "C16–C18": 1.49, "C18–C20": 1.44, "C20–C22": 1.47, "C16–C24": 1.44, "C22–C24": 1.47}, "bader_charge_e": 0.01, "bader_charges_e": {"Al1": 1.85, "C2": -0.65, "C5": 0.03, "C9": -0.26, "C12": -0.01, "C16": -0.18, "C18": -0.19, "C20": -0.12, "C22": -0.37, "C24": -0.12}, "work_function_eV": {"clean": 4.91, "with_it": 4.32}, "d_band_centre_of_the_bonded_atoms_when_clean_eV": -0.83, "largest_move_of_a_slab_atom_Å": 0.25, "wavenumbers_cm-1": "131i 47 62 82 94 102 107 130 153 163 183 203 207 226 241 286 290 303 353 438 512 549 566 592 613 667 731 745 750 769 866 867 880 901 921 928 933 948 968 971 975 1019 1034 1157 1160 1207 1212 1229 1245 1272 1293 1330 1347 1362 1380 1388 1398 1437 1452 1511 2418 2850 2894 2913 2922 2926 2956 2959 2972 2976 3000 3069 3079 3099 3103", "structure_Å": "Al1 0.00 0.00 1.90; C2 -0.68 0.14 3.76; H3 0.14 0.14 4.50; H4 -1.28 -0.76 3.95; C5 -1.54 1.40 3.92; H6 -2.38 1.42 3.21; H7 -1.98 1.47 4.93; H8 -0.96 2.33 3.76; C9 2.01 1.48 2.33; H10 1.25 2.16 2.76; H11 2.01 0.59 2.98; C12 3.38 2.13 2.55; H13 4.21 1.41 2.47; H14 3.59 3.05 1.90; H15 3.45 2.60 3.55; C16 3.67 -3.51 2.10; H17 4.62 -3.85 2.52; C18 2.47 -4.39 2.10; H19 2.52 -5.41 2.50; C20 1.31 -3.56 2.25; H21 0.38 -3.90 2.70; C22 1.75 -2.16 2.33; H23 1.28 -1.52 3.09; C24 3.22 -2.15 2.23; H25 3.82 -1.37 2.69; Al(s) 1.37 -1.57 0.09; Al(s) -1.04 1.85 -0.05; Ru(s) 1.44 1.09 0.19; Ru(s) -1.16 -0.77 -0.08; Ru(s) 3.83 2.72 0.01; Ru(s) 3.88 -2.47 0.09; Ru(s) 1.40 -4.24 0.09"}}, "notes": ["Whatever has over nine atoms other than H is in a wider cell than the rest. Each energy is taken against its own cell's clean slab.", "No barrier was sought between the gas and its adsorbed state."], "doubts": ["Some of these results are doubtful; see the notes after them."], "notes_on_the_results": {"doubts": ["Al(C2H5)2(Cp)* has a ring that lies on the slab, and holds its Al by only one carbon, so it's well on the way to splitting."]}, "run_times": ["a search for a fragment's poses with the learned potential PET-MAD (137 atoms): 1,585 s on 16 vCPUs (AMD EPYC).", "a search for a step's saddles with the learned potential PET-MAD (137 atoms): 1,623 s on 16 vCPUs (AMD EPYC).", "rev-vdW-DF2 search for a saddle and its ends in our DFT code, with the learned potential PET-MAD choosing the steps, 2 runs (137 atoms): 705 to 956 s each on 16 vCPUs (AMD EPYC).", "rev-vdW-DF2 relaxation of a slab in our DFT code (112 atoms): 59 s on 16 vCPUs (Intel Xeon).", "rev-vdW-DF2 single point on a slab in our DFT code, with a search for lower electronic states, 3 runs (112 to 137 atoms): 43 to 1,091 s each on 16 vCPUs (AMD EPYC, Intel Xeon).", "r²SCAN+rVV10 single point on a slab in our DFT code, with a search for lower electronic states, 2 runs (112 to 137 atoms): 177 to 591 s each on 16 vCPUs (AMD EPYC, Intel Xeon).", "optB88-vdW single point on a slab in our DFT code, with a search for lower electronic states, 2 runs (112 to 137 atoms): 132 to 302 s each on 16 vCPUs (AMD EPYC, Intel Xeon).", "RPBE single point on a slab in our DFT code, with a search for lower electronic states, 2 runs (112 to 137 atoms): 69 to 74 s each on 16 vCPUs (AMD EPYC).", "searches for saddles and their ends with a learned potential, and not DFT (137 atoms): 47 s on one shared H100.", "rev-vdW-DF2 force constants of an adsorbate by finite differences in our DFT code, 5 runs (137 atoms): 681 to 1,356 s each on 16 vCPUs (AMD EPYC, Intel Xeon)."]}